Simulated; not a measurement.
{"formula": "LiGeSe2", "space_group": "P-1", "property": "effective masses", "method": {"name": "r²SCAN without spin–orbit coupling or phonons, as the bare bands' conductivity masses, averaged over each edge's carriers at 300 K", "program": "The DFT code and BoltzTraP2 26.3.1", "known_error": "In our tests against HSE06 with spin–orbit coupling, r²SCAN's mean masses were 8% off for the electrons of 12 semiconductors and 13% off for the holes of nine, which were mostly too light."}, "notes": ["A carrier's mass is the harmonic mean over directions.", "The distance to the next band is the least at one k-point, among the states within 0.1 eV of the edge.", "Coordinates of k are in the reciprocal axes of the conventional cell.", "The remaining notes are on the crystal's structure and ground state.", "The gap in r²SCAN is typically 20 to 30% too narrow, by our tests."], "structure": {"cell": {"a": 6.873, "b": 8.739, "c": 10.722, "alpha": 74.21, "beta": 76.09, "gamma": 68.93}, "sites": [["Li", "1a", 0, 0, 0], ["Li", "1f", 0.5, 0, 0.5], ["Li", "2i", 0.0093, 0.3525, 0.6913], ["Li", "2i", 0.4697, 0.3136, 0.176], ["Ge", "2i", 0.0405, 0.0275, 0.2948], ["Ge", "2i", 0.0521, 0.742, 0.5962], ["Ge", "2i", 0.0674, 0.616, 0.947], ["Se", "2i", 0.231, 0.3289, 0.4197], ["Se", "2i", 0.2391, 0.1417, 0.0957], ["Se", "2i", 0.2438, 0.0181, 0.7482], ["Se", "2i", 0.2605, 0.6643, 0.0712], ["Se", "2i", 0.2735, 0.5305, 0.7441], ["Se", "2i", 0.2945, 0.7849, 0.3965]], "relaxed_in": "r²SCAN", "starting_structure": "a measured one from the Crystallography Open Database"}, "values": {"electron_mass_mₑ": 0.4, "electron_masses_by_direction_mₑ": {"at 13° from [01−1]": 0.24, "at 4° from a": 0.39, "at 4° from [1−1−1]": 1.3}, "electron_density_of_states_mass_mₑ": 0.48, "effective_density_of_conduction_states_at_300_K_per_cm3": 8.3e+18, "conduction_bottom_at": "zone-boundary point k = (0, 0.5, 0.5)", "distance_to_the_next_conduction_band_eV": 0.54, "hole_mass_mₑ": 1.1, "hole_masses_by_direction_mₑ": {"along [01−1]": 0.45, "at 2° from the normal to the bc plane": 3.1, "at 13° from [011]": 9.3}, "hole_density_of_states_mass_mₑ": 2.3, "effective_density_of_valence_states_at_300_K_per_cm3": 8.7e+19, "valence_top_at": "Γ", "distance_to_the_next_valence_band_eV": 0.02}, "ground_state": {"method": "r²SCAN", "program": "dft", "energy_above_hull_meV_per_atom": 0, "magnetic_order": "none"}, "run_times": {"this_property": ["r²SCAN single point with band energies, 6 runs (24 atoms, 18 k-points): from 19 s (bands at 46 k-points) to 90 s (bands at 284 k-points) on 16 vCPUs (AMD EPYC), summing to 5.2 min.", "BoltzTraP2, band interpolation and Boltzmann transport (24 atoms, 7 bands, 701 irreducible k-points): 24 s on 4 vCPUs (Intel Xeon).", "Together these used 85 vCPU-minutes."]}}